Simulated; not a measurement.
{"film": "amorphous In–Ga oxide (In:Ga = 1:2)", "defect": "one H in an oxygen vacancy", "method": "Plane-wave PAW DFT in VASP 6.6.1, with the potentials In_d, Ga_d_GW, Zn, O and H, at 450 eV, in a periodic amorphous cell of about 72 metal atoms, made self-consistent at the one k-point (¼, ¼, ¼). Each run begins with a rough one in PBEsol, which in a charged cell gives a BRMIX warning, as it starts from neutral atoms. Every run is a single point at a structure that r²SCAN relaxed in our DFT code, in a cell that a learned potential had quenched. A defect's structure is a minimum from a search about one site. It needn't be the lowest there, nor its charge the stable one. The cell has one defect for about 100 O, and a uniform background cancels any charge. Its O are matched to the perfect film's by the least movement, which also names any vacant site, and a distance from the defect is from the nearest of that site and its H. r²SCAN and LAK are meta-GGAs, and HSE06 is a screened hybrid. A quadrupole coupling, as NMR sees it, is C_Q = eQV_zz/h, where V_zz is the largest principal value in size of the electric field gradient at the nucleus, with the atoms at rest and no spin. η is that tensor's asymmetry, from 0 to 1, and near 1 the sign of C_Q means little. Q is 2.85783 for ²H, −25.58 for ¹⁷O, 772 for ¹¹⁵In, 107 for ⁷¹Ga and 122 for ⁶⁷Zn, in mb (Pyykkö, Mol. Phys. 116, 1328, 2018), the last good to 8%. The cores are frozen, so their polarisation is left out. The atoms described are any H, any hydroxyl's O, the nearest metal to any H on metal and, where electrons are trapped, the nearby metal or pair of metals whose spheres gain most s electrons in r²SCAN. Beside an H, those must also match the metals that hold the electrons in our DFT code. If that leaves no O or no metal, the most changed one is added, which is that within 4 Å whose 1s level the defect moves most, up or down. In, Ga and Zn count as bonded to O within 2.65, 2.35 and 2.5 Å, and to H within 2.45, 2.2 and 2.25, and H to O within 1.3.", "film's_making": "The film is modelled by 8 cubic, periodic and stoichiometric cells of 180 atoms, with no surface and no hydrogen of their own. A learned potential cooled each from a melt, at 10 K/ps from 1,900 to 700 K, at no pressure. r²SCAN relaxed the cells to zero pressure, though a cube keeps a shear stress of about 1 GPa, and aged them: it put a vacancy (neutral, and +2) or a proton at each O, or a hydride beside each metal atom, relaxed, undid that and relaxed again, and kept any form that was over 0.04 eV lower with no O–O or metal–metal bond. A wider search can still find lower ones. A sputtered or ALD film isn't made so, and its structure may differ.", "known_errors": "Against PySCF's r²SCAN with all electrons in 11 small molecules, the gradients at In, Ga and Zn were on average 10 to 12% too small with the usual potentials, and 2 to 4% with semicore ones, which free the next s and p shells. With either they were about 4% too small at O, and 3% too large at H. In four cells of amorphous InGaZnO₄, semicore potentials raised In's by 10%, Ga's by 9% and Zn's by 4%. No value here is corrected for that. In five defects' cells with the usual potentials, a cutoff of 600 eV or four k-points moved an element's in r²SCAN by under 1% on average. No larger cell was tried, and no second code has repeated a film.", "lab_check": "Against seven measured couplings of Zn, Ga and O in crystalline oxides and hydroxides, r²SCAN's median miss was 20%, which misses our bar of 15%, LAK's 20% and HSE06's 18%. r²SCAN's were 20 to 26% too small at three Ga, 43% at the one Zn, and up to 17% too large at three O. With semicore potentials, which we tried afterwards, its median miss was 18%. We found none at In or H, or in a film.", "series": "Quadrupole couplings: single H atoms in oxygen vacancies in amorphous In–Ga oxide (In:Ga = 1:2)", "cell": {"name": "cell 8, site 115", "atoms_with_no_defect": "In24 Ga48 O108", "side_Å": 13.18, "film's_density_g/cm³": 5.82}, "charge": "−1", "hydrogen_is": "H on metal", "metals_about_the_vacant_site_in_the_perfect_film": "In2Ga", "atoms_within_4_Å_of_the_defect_or_described_below,_by_their_numbers_in_this_cell,_xyz_in_Å": "the vacant site: -0.05 -0.09 0.11; H 179: 0.00 0.00 0.00; Ga 59: 0.56 1.13 0.94; In 3: 0.58 -1.36 -1.84; In 19: -2.14 0.78 -1.01; O 110: -0.79 -1.79 2.03; O 139: 2.07 1.80 -0.06; O 143: -1.23 -0.59 -2.42; O 154: -0.74 2.45 1.09; O 136: 2.40 -1.06 -0.95; O 133: -0.40 -2.84 -0.75; O 172: 1.29 0.82 2.56; O 150: 1.38 1.00 -2.48; Ga 33: 0.10 -3.08 1.17; Ga 64: 3.07 0.64 -1.15; O 83: -1.25 2.47 -2.05; Ga 63: 0.52 2.61 -2.49; O 93: 1.96 -3.11 0.94; In 12: -2.73 2.23 1.87", "about_this_form": ["Its H is bonded as at charge +1, and metals nearby trap the two further electrons. Except in Ga-rich films with no In, such forms nearly always lie over their site's form at +1 in HSE06, even with the Fermi level at the conduction edge.", "The film doesn't go back once this defect is undone, so its changes include a lasting rearrangement."], "nuclei": [{"nucleus": "²H of atom 179", "is": "an H on metal", "neighbours_(and_how_many_O_each_metal_has)": "Ga at 1.58 Å (3 O), In at 2.36 Å (5 O); nearest O at 2.75 and 2.77 Å", "C_Q_MHz": {"r²SCAN": 0.078, "LAK": 0.082, "HSE06": 0.079}, "η": {"r²SCAN": 0.12, "LAK": 0.13, "HSE06": 0.12}}, {"nucleus": "¹⁷O of atom 83", "is": "the most changed O within 4 Å", "neighbours_(and_how_many_O_each_metal_has)": "Ga at 1.83 Å (4 O), Ga at 1.84 Å (4 O), In at 2.18 Å (2 O)", "from_the_defect_Å": 3.45, "in_the_perfect_film": "Ga at 1.77 Å (4 O), Ga at 1.78 Å (4 O)", "moved_from_there_Å": 0.09, "in_the_perfect_film_in_r²SCAN": {"C_Q_MHz": -5.05, "η": 0.94}, "C_Q_MHz": {"r²SCAN": 5.57, "LAK": 5.16, "HSE06": 5.79}, "η": {"r²SCAN": 0.47, "LAK": 0.51, "HSE06": 0.46}}, {"nucleus": "⁷¹Ga of atom 59", "is": "the nearest metal to an H on metal", "neighbours": "O at 1.81, 1.86 and 1.93 Å; H at 1.58 Å; nearest metal Ga at 3.18 Å", "from_the_defect_Å": 1.58, "in_the_perfect_film": "O at 1.78, 1.81, 1.83 and 1.91 Å; nearest metal Ga at 3.13 Å", "moved_from_there_Å": 0.2, "in_the_perfect_film_in_r²SCAN": {"C_Q_MHz": 17.9, "η": 0.73}, "C_Q_MHz": {"r²SCAN": -22.2, "LAK": -22.1, "HSE06": -22.8}, "η": {"r²SCAN": 0.93, "LAK": 0.94, "HSE06": 0.94}}, {"nucleus": "¹¹⁵In of atom 19", "is": "a metal with a share of the trapped electrons", "neighbours": "O at 2.17 and 2.18 Å; nearest metal In at 3.08 Å", "from_the_defect_Å": 2.49, "in_the_perfect_film": "O at 2.05, 2.09, 2.18, 2.22, 2.29 and 2.40 Å; nearest metal In at 3.06 Å", "moved_from_there_Å": 2.2, "s_electrons_gained_in_r²SCAN": 0.4, "in_the_perfect_film_in_r²SCAN": {"C_Q_MHz": -295, "η": 0.73}, "C_Q_MHz": {"r²SCAN": 396, "LAK": 397, "HSE06": 402}, "η": {"r²SCAN": 0.83, "LAK": 0.9, "HSE06": 0.86}}], "other_atoms_within_4_Å": {"columns": "the atom (and its neighbours), its distance from the defect in Å, C_Q in MHz in the perfect film in r²SCAN, the same here in r²SCAN, LAK and HSE06, and η here in r²SCAN", "rows": ["In 3 (5 O and 1 H, was 6 O) 2.36 282 388 384 405 0.61", "O 110 (Ga2, was InGa2) 2.67 6.26 -6.61 -6.21 -6.84 0.49", "O 139 (Ga3) 2.75 5.83 5.69 5.40 5.86 0.18", "O 143 (In2Ga) 2.77 5.71 5.16 4.77 5.38 0.73", "O 154 (In2Ga) 2.78 5.90 5.43 5.09 5.66 0.36", "O 136 (InGa2) 2.79 5.37 5.17 4.82 5.36 0.10", "O 133 (InGa2, was In2Ga2) 2.91 -4.18 6.39 6.04 6.56 0.34", "O 172 (In2Ga) 2.94 4.91 5.09 4.65 5.37 0.49", "O 150 (InGa3) 3.01 3.13 3.73 3.53 3.89 0.54", "Ga 33 (4 O, was 5 O) 3.17 24.3 -29.6 -29.6 -30.9 0.75", "Ga 64 (5 O) 3.34 22.7 19.9 20.2 20.7 0.85", "Ga 63 (4 O) 3.64 22.5 13.2 13.3 13.7 0.92", "O 93 (In2Ga) 3.72 5.50 5.27 5.04 5.37 0.34", "In 12 (5 O) 3.96 151 216 214 228 0.70"]}, "run_times": ["r²SCAN ground state, with core levels and field gradients, in VASP, 2 runs (180 atoms): 684 to 852 s each on 16 vCPUs (AMD EPYC, Intel Xeon).", "LAK ground state, with core levels and field gradients, in VASP (180 atoms): 692 s on 16 vCPUs (Intel Xeon).", "HSE06 ground state, with core levels and field gradients, in VASP (180 atoms): 3,000 s on 16 vCPUs (Intel Xeon)."]}